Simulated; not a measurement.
{"title": "Inhibitor's displacement, on α-cristobalite SiO₂(101) with 4.9 single silanols per nm²: first SiMe₃(NMe₂) binds at O–H and loses NMe₂ as HNMe₂; and in this step AlMe₂(OiPr) monomer displaces the grafted silyl group, which leaves with Me", "sort": "inhibitor's displacement", "process": "Steps of this sort occur in area-selective deposition. These molecules and this surface are one of many combinations that were calculated for comparison, and need not be a working process.", "equation": "O–SiMe₃* + AlMe₂(OiPr) → O–AlMe(OiPr)* + SiMe₄", "notation": "A star marks what is bound to the surface. The atoms before a grafted atom count the surface's hydrogens that its ligands have taken, and it may be bonded to more. Me is methyl, NMe₂ is dimethylamido and OiPr is isopropoxo. AlMe₂(OiPr) arrives as a monomer. Such compounds can form dimers or chains, and the energies leave out what it takes to part those.", "surface": "α-cristobalite SiO₂(101) with 4.9 single silanols per nm², carrying the product of O–H* + SiMe₃(NMe₂) → O–SiMe₃* + HNMe₂. Its Si atom is bonded to one O of the face's own", "molecules": ["SiMe₃(NMe₂), (dimethylamino)trimethylsilane (DMATMS)", "AlMe₂(OiPr), isopropoxodimethylaluminium (DMAI)"], "series": [{"series": "on α-cristobalite SiO₂(101) with 4.9 single silanols per nm²: first SiMe₃(NMe₂) binds at O–H and loses NMe₂ as HNMe₂; and in this step a precursor of Al displaces the grafted silyl group, which leaves with Me", "what_changes": "the rest of the precursor", "here": "AlMe₂(OiPr) monomer"}], "method": {"slab": "The slab was cut from the bulk crystal, with two sheets of tetrahedra. Its lowest layers are held at the bulk's places, and their cut bonds are capped with H. Its top was annealed with the learned potential PET-MAD-S 1.6, and r²SCAN+rVV10 then chose among several forms. The cell has r²SCAN+rVV10's own lattice constants. For this record DFT relaxed all but the 40 held atoms of the slab's 124 (Si₃₃C₃H₂₄O₆₄), in a periodic cell of 12.86 by 12.86 Å at 99° (1.63 nm²) that is 27.5 Å high.", "dft": "Plane-wave PAW DFT in our DFT code, with a cutoff of 540 eV (around which the plane waves fade out), the Γ point alone, Gaussian smearing of 0.01 eV and a dipole correction. Each gas is one molecule in a box, at the same cutoff. Structures were converged on r²SCAN+rVV10's own forces, to 0.03 eV/Å unless a doubt says otherwise, by our optimiser, in which a learned potential only chooses the next point. Each energy is then a single point with a search for lower electronic states, magnetic ones included. The values in HSE06-D3(BJ), rev-vdW-DF2, RPBE and ωB97M-V are such single points on r²SCAN+rVV10's structures, and not those methods' own minima or saddles. RPBE has no dispersion term, so can put a state that dispersion binds, as it does a large adsorbed molecule, far too high.", "search": "Paths were searched with the potential PET-MAD (PET-MAD-S 1.6, learned from r²SCAN without spin), with D3(BJ) added. From 2 choices of reacting atoms it relaxed 288 poses with the bonds half made, tried to climb from 33 of them to saddles, and drove the bonds from 20 other starts, and found 36 paths, repeats included. A second learned potential made 169 further searches for saddles and relaxed 200 poses of the adsorbed gas. 7 of the lowest paths were then tried in DFT. The record gives one that runs downhill from the gas if there is one, and otherwise the lowest, preferring those without side reactions. Each saddle has a negative curvature in DFT, and was followed down on both sides. A lower path, or another reaction altogether, may exist. Any barrier between the gas and the path's start wasn't searched for in DFT.", "zero_point_terms": "They are harmonic, from the vibrations of 13 atoms at and around the reacting bonds, with all the others held. Each is for r²SCAN+rVV10's own states, and needn't suit a method whose value is between others. None is given for a value whose free molecule isn't wholly among those atoms.", "warnings": "The optimiser's points go through the program's interface for dynamics, which can warn of a trajectory's energy whenever the search jumps to an unrelated structure. A real change of electronic state at a given structure shows against its single point, and is then listed as a doubt."}, "known_errors": ["This sort of step hasn't been checked against measurements. Where 17 of our saddles' energies from the gas were set against experiments, mostly for small molecules on silicon and metals, r²SCAN+rVV10 was off by 0.38 eV on average (70% of their mean size), and too low in 16. On the same structures the error was 0.30 eV (55%) in rev-vdW-DF2, 0.28 eV (51%) in RPBE.", "In 97 random steps of this kind, searched with one potential, a second search with twice the tries found a path more than 0.1 eV lower, or one with no barrier, in 16, where barriers averaged 0.9 eV. Three slower ones hadn't ended, and neither search can find a mechanism that wasn't among its routes.", "On our structures, mostly of non-metals, VASP's single points repeated 133 of r²SCAN+rVV10's barriers to 0.008 eV on average (1% of their mean size), and 159 reaction energies to 0.012 eV (1%). A finer k-mesh moved such values by under 0.01 eV on average (under 1%), and by 0.17 eV at most.", "Energies are electronic ones, extrapolated to no smearing, with no zero-point, thermal or entropy terms and no spin–orbit coupling. They hold for this slab and coverage, and the slab's size wasn't varied for this case."], "doubts": ["Some of these results are doubtful; see the notes after them."], "reacting_bonds": {"site_and_mechanism": "across the silyl group's Si–O bond", "bonds_to_form": ["Al125–O98", "Si112–C130"], "bonds_to_break": ["Si112–O98"], "bonds_free_to_break_or_stay": ["Al125–C130"]}, "outcome": "One saddle was found on the path.", "values": [{"quantity": "barrier", "definition": "The energy of the saddle less that of the adsorbed complex. The path itself starts 1.26 eV above the latter, and no barrier between those two was calculated.", "eV": {"r²SCAN+rVV10": 1.94, "HSE06-D3(BJ)": 2.04, "rev-vdW-DF2": 1.91, "RPBE": 2.2, "ωB97M-V": 1.93}, "agreement": "The slab's 4 methods with dispersion span 0.13 eV, or 7% of r²SCAN+rVV10's value.", "zero_point_term_to_add_eV": {"r²SCAN+rVV10": -0.02}}, {"quantity": "saddle's energy from the gas", "definition": "The energy of the saddle less that of the reactants apart. It's negative where the saddle lies below the gas's level.", "eV": {"r²SCAN+rVV10": 0.32, "HSE06-D3(BJ)": 0.44, "rev-vdW-DF2": 0.5, "RPBE": 2.14, "ωB97M-V": 0.38}, "agreement": "The slab's 4 methods with dispersion agree on the sign, and span 0.18 eV, or 56% of r²SCAN+rVV10's value. RPBE, without dispersion, has the same sign as r²SCAN+rVV10."}, {"quantity": "reverse barrier", "definition": "The energy of the saddle less that of the path's end.", "eV": {"r²SCAN+rVV10": 2.09, "HSE06-D3(BJ)": 2.22, "rev-vdW-DF2": 2.08, "RPBE": 2.7, "ωB97M-V": 2.12}, "agreement": "The slab's 4 methods with dispersion span 0.14 eV, or 7% of r²SCAN+rVV10's value.", "zero_point_term_to_add_eV": {"r²SCAN+rVV10": -0.04}}, {"quantity": "adsorption energy", "definition": "The energy of the adsorbed complex less that of the reactants apart. It's negative where the gas binds, before it reacts. Only places near the reacting sites were searched.", "eV": {"r²SCAN+rVV10": -1.62, "HSE06-D3(BJ)": -1.6, "rev-vdW-DF2": -1.4, "RPBE": -0.06, "ωB97M-V": -1.55}, "agreement": "The slab's 4 methods with dispersion agree on the sign, and span 0.22 eV, or 14% of r²SCAN+rVV10's value. RPBE, without dispersion, has the same sign as r²SCAN+rVV10."}, {"quantity": "reaction energy", "definition": "The energy of the products apart less that of the reactants apart. It's negative where the step releases energy. The surface after was relaxed from this path's end, and may not be in its lowest form.", "eV": {"r²SCAN+rVV10": -1.31, "HSE06-D3(BJ)": -1.23, "rev-vdW-DF2": -1.14, "RPBE": -0.91, "ωB97M-V": -1.22}, "agreement": "The slab's 4 methods with dispersion agree on the sign, and span 0.17 eV, or 13% of r²SCAN+rVV10's value. RPBE, without dispersion, has the same sign as r²SCAN+rVV10."}, {"quantity": "reaction energy to the lowest product found", "definition": "The same equation's energy, to the lowest product of a separate search over sites and conformers, which a learned potential proposed and DFT relaxed. No path to that product was calculated. This case's series take this value. Its route or site, before it relaxed: across the silyl group's Si–O bond. In it O98 is bonded to Si74 and Al125; Al125 is bonded to O98, O137, C130 and O104.", "eV": {"r²SCAN+rVV10": -1.6, "HSE06-D3(BJ)": -1.5, "rev-vdW-DF2": -1.46, "RPBE": -1.1, "ωB97M-V": -1.52}, "agreement": "The slab's 4 methods with dispersion agree on the sign, and span 0.14 eV, or 9% of r²SCAN+rVV10's value. RPBE, without dispersion, has the same sign as r²SCAN+rVV10."}, {"quantity": "reaction energy before anything leaves", "definition": "The energy of the path's end less that of the reactants apart.", "eV": {"r²SCAN+rVV10": -1.78, "HSE06-D3(BJ)": -1.77, "rev-vdW-DF2": -1.57, "RPBE": -0.56, "ωB97M-V": -1.74}, "agreement": "The slab's 4 methods with dispersion agree on the sign, and span 0.21 eV, or 12% of r²SCAN+rVV10's value. RPBE, without dispersion, has the same sign as r²SCAN+rVV10."}, {"quantity": "desorption energy of what leaves", "definition": "The energy of the products apart less that of the path's end. It includes the surface's relaxation afterwards, and no barrier to it was searched for.", "eV": {"r²SCAN+rVV10": 0.46, "HSE06-D3(BJ)": 0.55, "rev-vdW-DF2": 0.43, "RPBE": -0.34, "ωB97M-V": 0.51}, "agreement": "The slab's 4 methods with dispersion agree on the sign, and span 0.12 eV, or 26% of r²SCAN+rVV10's value. RPBE, without dispersion, has the opposite sign to r²SCAN+rVV10."}], "notes": ["No rate is given, since the barrier or the vibrations that were calculated don't support one."], "states": {"about": "All of these are r²SCAN+rVV10's, unless a key names another method. An atom's number is its place in the cell, and a bonded neighbour is any atom within about 1.3 times the sum of the covalent radii, which at a saddle can be a mere contact. Energies count from the surface before the step, with any arriving gas far away. An imaginary wavenumber is from DFT's curvature along a direction that the optimiser's model gave, so its size is a lower limit. Stiff vibrations are the harmonic ones above 1300 cm⁻¹, of the atoms around the reacting bonds alone. A slab's gap and edges are those of the whole thin slab at its k-points, surface states and underside included, so they aren't the material's own. Where a molecule has no bound empty level, its LUMO is a state of its box. The dipole is the whole cell's, and is positive where its positive end is on top.", "in_order": [{"state": "the surface before the step", "is": "a minimum", "lengths_Å": {"Si112–O98": 1.67}, "bonded_neighbours_Å": {"O98": "Si74 1.60, Si112 1.67", "Si112": "O98 1.67, C121 1.86, C117 1.86, C113 1.86"}, "bader_charges_e": {"O98": -1.69, "Si112": 3.05}, "gap_eV": {"r²SCAN+rVV10": 5.97, "HSE06-D3(BJ)": 6.82}, "band_edges_from_the_vacuum_eV": {"r²SCAN+rVV10": {"highest_filled": -7.32, "lowest_empty": -1.35}, "HSE06-D3(BJ)": {"highest_filled": -7.99, "lowest_empty": -1.17}}, "dipole_e_Å": 0.13}, {"state": "the arriving gas", "is": "a molecule of AlC₅H₁₃O", "lengths_Å": {"Al125–C130": 1.95}, "stiff_vibrations_per_cm": [1444, 1448, 3013, 3078, 3099], "bonded_neighbours_Å": {"Al125": "O137 1.70, C126 1.94, C130 1.95", "C130": "H131 1.09, H133 1.09, H132 1.09, Al125 1.95"}, "bader_charges_e": {"Al125": 2.4, "C130": -0.75}, "homo_lumo_gap_eV": {"r²SCAN+rVV10": 5.97, "HSE06-D3(BJ)": 6.39}}, {"state": "the adsorbed complex", "is": "a minimum off the path, the lowest that was found with the gas whole, which may lie at another site", "energy_eV": -1.62, "lengths_Å": {"Al125–C130": 1.95, "Al125–O100": 1.94, "O137–H109": 1.7}, "stiff_vibrations_per_cm": [1448, 1450, 3006, 3071, 3090], "bonded_neighbours_Å": {"O100": "H103 0.99, Si76 1.69, Al125 1.94", "H109": "O105 1.00", "Al125": "O137 1.80, O100 1.94, C130 1.95, C126 1.95", "C130": "H131 1.09, H133 1.09, H132 1.10, Al125 1.95", "O137": "C135 1.44, Al125 1.80"}, "bader_charges_e": {"O100": -1.53, "H109": 0.64, "Al125": 2.46, "C130": -0.74, "O137": -1.37, "sum over the atoms from the gas": 0.11}, "gap_eV": {"r²SCAN+rVV10": 5.08, "HSE06-D3(BJ)": 5.92}, "dipole_e_Å": 0.16, "other_bonds_since_the_reactants": "O100–Al125 formed"}, {"state": "the path's start", "is": "a minimum", "energy_eV": -0.36, "lengths_Å": {"Al125–O98": 2.02, "Si112–C130": 3.34, "Si112–O98": 1.8, "Al125–C130": 1.98}}, {"state": "the saddle", "is": "a saddle", "energy_eV": 0.32, "lengths_Å": {"Al125–O98": 1.8, "Si112–C130": 2.56, "Si112–O98": 2.26, "Al125–C130": 2.02}, "angles_deg": {"Si112–O98–Al125": 87, "C130–Al125–O98": 98, "O98–Si112–C130": 74, "Al125–C130–Si112": 75}, "imaginary_wavenumber_per_cm": 195, "stiff_vibrations_per_cm": [1441, 1465, 2963, 3061, 3198], "bonded_neighbours_Å": {"O98": "Si74 1.64, Si112 2.26, Al125 1.80", "Si112": "C117 1.85, C113 1.85, C121 1.88, O98 2.26", "Al125": "O137 1.78, O98 1.80, C126 1.96, C130 2.02", "C130": "H131 1.08, H133 1.10, H132 1.10, Al125 2.02"}, "bader_charges_e": {"O98": -1.68, "Si112": 2.8, "Al125": 2.48, "C130": -0.73}, "gap_eV": {"r²SCAN+rVV10": 4.63, "HSE06-D3(BJ)": 5.46}, "dipole_e_Å": 0.44}, {"state": "the path's end", "is": "a minimum", "energy_eV": -1.78, "lengths_Å": {"Al125–O98": 1.72, "Si112–C130": 1.87, "Si112–O98": 4.54, "Al125–C130": 3.97}, "stiff_vibrations_per_cm": [1454, 1461, 3014, 3091, 3093], "bonded_neighbours_Å": {"O98": "Si74 1.59, Al125 1.72", "Si112": "C117 1.87, C130 1.87, C121 1.88, C113 1.88", "Al125": "O98 1.72, O137 1.74, O105 1.99, C126 1.95", "C130": "H132 1.09, H131 1.09, H133 1.09, Si112 1.87"}, "bader_charges_e": {"O98": -1.69, "Si112": 2.94, "Al125": 2.53, "C130": -0.73}, "gap_eV": {"r²SCAN+rVV10": 5.61, "HSE06-D3(BJ)": 6.49}, "dipole_e_Å": 0.28, "other_bonds_since_the_reactants": "O105–Al125 formed"}, {"state": "the surface after the step", "is": "a minimum", "lengths_Å": {"Al125–O98": 1.71}, "bonded_neighbours_Å": {"O98": "Si74 1.59, Al125 1.71", "Al125": "O98 1.71, O137 1.74, O105 1.99, C126 1.95"}, "bader_charges_e": {"O98": -1.69, "Al125": 2.53}, "gap_eV": {"r²SCAN+rVV10": 5.69, "HSE06-D3(BJ)": 6.57}, "band_edges_from_the_vacuum_eV": {"r²SCAN+rVV10": {"highest_filled": -6.84, "lowest_empty": -1.16}, "HSE06-D3(BJ)": {"highest_filled": -7.58, "lowest_empty": -1.02}}, "dipole_e_Å": 0.34, "other_bonds_since_the_reactants": "O105–Al125 formed"}, {"state": "the leaving gas", "is": "a molecule of SiC₄H₁₂", "lengths_Å": {"Si112–C130": 1.87}, "stiff_vibrations_per_cm": [1455, 1456, 3023, 3097, 3098], "bonded_neighbours_Å": {"Si112": "C117 1.87, C113 1.87, C130 1.87, C121 1.87", "C130": "H132 1.09, H133 1.09, H131 1.09, Si112 1.87"}, "bader_charges_e": {"Si112": 2.94, "C130": -0.72}, "homo_lumo_gap_eV": {"r²SCAN+rVV10": 7.08, "HSE06-D3(BJ)": 7.36}}]}, "structures": {"about": "Positions in Å of the reacting groups and the atoms that hold them, with the vacuum along +z. The slab is periodic in its plane, so two bonded atoms may be printed a cell apart. The minima and saddles are r²SCAN+rVV10's.", "the path's start": "Si74 1.23 10.54 12.74; O98 1.21 10.65 14.43; O105 0.97 14.94 14.22; Si112 0.68 9.24 15.41; C113 2.10 8.05 15.49; H114 1.79 7.07 15.12; H115 2.96 8.36 14.91; H116 2.43 7.92 16.52; C117 -0.86 8.58 14.66; H118 -1.06 7.61 15.13; H119 -0.85 8.44 13.59; H120 -1.70 9.23 14.90; C121 0.08 9.69 17.12; H122 -0.84 10.27 17.09; H123 0.77 10.16 17.82; H124 -0.17 8.70 17.52; Al125 1.75 11.99 15.85; C126 0.01 12.73 16.36; H127 -0.83 12.33 15.78; H128 0.00 13.82 16.23; H129 -0.23 12.55 17.41; C130 3.03 11.01 16.99; H131 2.85 9.96 17.23; H132 3.09 11.53 17.96; H133 4.04 11.05 16.56; C134 2.79 14.68 17.16; C135 3.63 14.03 16.06; C136 4.41 15.07 15.29; O137 2.78 13.27 15.15; H138 3.44 15.24 17.83; H139 2.25 13.95 17.75; H140 2.07 15.38 16.72; H141 4.33 13.32 16.52; H142 5.02 14.62 14.50; H143 3.75 15.81 14.84; H144 5.09 15.60 15.97", "the saddle": "Si74 1.23 10.52 12.63; O98 1.23 10.74 14.26; O105 0.99 14.90 14.23; Si112 0.80 9.13 15.79; C113 2.17 7.90 15.55; H114 1.74 6.98 15.15; H115 2.92 8.24 14.84; H116 2.67 7.68 16.49; C117 -0.72 8.75 14.81; H118 -1.11 7.81 15.22; H119 -0.59 8.63 13.74; H120 -1.49 9.51 14.97; C121 0.07 9.21 17.52; H122 -0.60 10.06 17.61; H123 0.79 9.25 18.33; H124 -0.54 8.31 17.62; Al125 1.48 11.86 15.64; C126 -0.24 12.55 16.30; H127 -1.10 12.07 15.82; H128 -0.32 13.62 16.12; H129 -0.36 12.41 17.38; C130 2.59 10.65 16.82; H131 2.61 9.69 17.32; H132 2.58 11.38 17.64; H133 3.55 10.74 16.30; C134 2.54 14.50 17.27; C135 3.45 13.85 16.25; C136 4.31 14.88 15.54; O137 2.69 13.11 15.27; H138 3.13 15.04 18.01; H139 1.93 13.76 17.80; H140 1.87 15.21 16.79; H141 4.11 13.13 16.76; H142 4.99 14.41 14.82; H143 3.69 15.60 15.00; H144 4.92 15.42 16.26", "the path's end": "Si74 1.23 10.64 12.33; O98 1.31 11.50 13.66; O105 1.38 14.52 14.16; Si112 1.60 7.97 16.51; C113 2.22 6.30 15.92; H114 1.47 5.52 16.06; H115 2.49 6.31 14.87; H116 3.11 6.02 16.49; C117 -0.02 8.45 15.68; H118 -0.79 7.69 15.82; H119 0.11 8.60 14.61; H120 -0.40 9.38 16.10; C121 1.33 7.89 18.36; H122 0.98 8.85 18.75; H123 2.26 7.63 18.89; H124 0.58 7.14 18.62; Al125 1.26 12.68 14.91; C126 -0.39 12.72 15.95; H127 -1.21 12.27 15.38; H128 -0.69 13.73 16.25; H129 -0.31 12.14 16.87; C130 2.89 9.27 16.12; H131 3.88 8.96 16.45; H132 2.66 10.23 16.60; H133 2.93 9.46 15.04; C134 2.61 13.41 17.95; C135 3.48 13.41 16.70; C136 3.86 14.82 16.27; O137 2.84 12.72 15.64; H138 3.14 13.89 18.78; H139 2.35 12.40 18.24; H140 1.68 13.97 17.77; H141 4.40 12.86 16.91; H142 4.37 14.81 15.30; H143 2.98 15.48 16.22; H144 4.53 15.29 17.00"}, "notes_on_the_results": {"doubts": ["The path's start lies 1.26 eV above the adsorbed complex. No path up to it was converged, so a higher saddle may lie there. Or a much easier way may start from that complex."]}, "run_times": ["search for the lowest product with the learned potential PET-MAD and D3(BJ), 2 runs (134 to 144 atoms): 604 to 829 s each on 16 vCPUs (AMD EPYC).", "first guesses at the step's saddles with the learned potential PET-MAD and D3(BJ), 2 runs (134 to 144 atoms): 273 to 774 s each on 16 vCPUs (AMD EPYC, Intel Xeon).", "relaxations with a learned potential, and not DFT, 3 runs (124 to 144 atoms): 36 to 52 s each on one shared H100.", "checks of the proposed structures with the learned potential PET-MAD and D3(BJ), 3 runs (134 to 144 atoms): 56 to 633 s each on 8 vCPUs (AMD EPYC, Intel Xeon).", "r²SCAN+rVV10 relaxation in our DFT code, with the learned potential PET-MAD choosing the steps, 15 runs (112 to 144 atoms): 32 to 223 s each on 16 vCPUs (AMD EPYC, Intel Xeon, Intel Xeon 6975P-C, Intel Xeon Platinum 8259CL).", "r²SCAN+rVV10 single point in our DFT code, with a search for lower electronic states, 18 runs (112 to 144 atoms): 43 to 162 s each on 16 vCPUs (AMD EPYC, AMD EPYC 9755, Intel Xeon, Intel Xeon 6975P-C, Intel Xeon Platinum 8488C).", "r²SCAN+rVV10 relaxation of a molecule in our DFT code, with the learned potential PET-MAD choosing the steps, 3 runs (17 to 22 atoms): 34 to 46 s each on 8 vCPUs (AMD EPYC).", "r²SCAN+rVV10 single point of a molecule in our DFT code, with a search for lower electronic states, 3 runs (17 to 22 atoms): 35 to 52 s each on 8 vCPUs (AMD EPYC).", "search for the step's paths with the learned potential PET-MAD and D3(BJ) (144 atoms): 6,728 s on 16 vCPUs (Intel Xeon).", "searches for saddles and their ends with a learned potential, and not DFT, 3 runs (144 atoms): 57 to 628 s each on one shared H100.", "turning groups about their bonds, with no energies: 2 s on 4 vCPUs (Intel Xeon).", "r²SCAN+rVV10 search for saddles and their ends in our DFT code, with the learned potential PET-MAD choosing the steps (144 atoms): 5,522 s on 16 vCPUs (Intel Xeon).", "rev-vdW-DF2 single point in our DFT code, with a search for lower electronic states, 2 runs (124 to 127 atoms): 41 to 71 s each on 16 vCPUs (AMD EPYC).", "RPBE single point in our DFT code, with a search for lower electronic states, 2 runs (124 to 127 atoms): 34 to 46 s each on 16 vCPUs (AMD EPYC, Intel Xeon).", "HSE06-D3(BJ) single point in our DFT code, with a search for lower electronic states (127 atoms): 375 s on 16 vCPUs (AMD EPYC 9755).", "ωB97M-V single point in our DFT code, with a search for lower electronic states (127 atoms): 613 s on 16 vCPUs (AMD EPYC).", "rev-vdW-DF2 single point of a molecule in our DFT code, with a search for lower electronic states, 2 runs (17 to 20 atoms): 29 to 47 s each on 8 vCPUs (AMD EPYC).", "RPBE single point of a molecule in our DFT code, with a search for lower electronic states, 2 runs (17 to 20 atoms): 18 to 27 s each on 8 vCPUs (AMD EPYC).", "HSE06-D3(BJ) single point of a molecule in our DFT code, with a search for lower electronic states (20 atoms): 15 s on one H200.", "ωB97M-V single point of a molecule in our DFT code, with a search for lower electronic states (20 atoms): 18 s on one H200.", "HSE06-D3(BJ) single point of a molecule in our DFT code, with a search for lower electronic states (17 atoms): 71 s on 8 vCPUs (AMD EPYC).", "ωB97M-V single point of a molecule in our DFT code, with a search for lower electronic states (17 atoms): 153 s on 8 vCPUs (AMD EPYC).", "HSE06-D3(BJ) single point in our DFT code, with a search for lower electronic states (124 atoms): 19 s on one H200.", "ωB97M-V single point in our DFT code, with a search for lower electronic states (124 atoms): 26 s on one H200.", "rev-vdW-DF2 single points on 4 structures in our DFT code, with a search for lower electronic states (144 atoms): 389 s on 16 vCPUs (AMD EPYC 9755).", "RPBE single points on 4 structures in our DFT code, with a search for lower electronic states (144 atoms): 722 s on 16 vCPUs (Intel Xeon).", "HSE06-D3(BJ) single points on 4 structures in our DFT code, with a search for lower electronic states (144 atoms): 968 s on 16 vCPUs (AMD EPYC).", "ωB97M-V single points on 4 structures in our DFT code, with a search for lower electronic states (144 atoms): 6,246 s on 16 vCPUs (Intel Xeon).", "r²SCAN+rVV10 force constants by finite differences in our DFT code, 5 runs (124 to 144 atoms): 362 to 2,134 s each on 16 vCPUs (AMD EPYC, AMD EPYC 9755, Intel Xeon).", "r²SCAN+rVV10 force constants by finite differences in our DFT code, 2 runs (17 to 20 atoms): 376 to 419 s each on 8 vCPUs (AMD EPYC)."]}